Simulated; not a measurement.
{"material": "amorphous Mg₀.₇B₀.₃O₀.₉₉N₀.₁₁ on GaN", "family": "amorphous insulators on GaN and silicon carbide", "design": {"channel": "GaN", "host": "Mg", "guest": "B", "share": 0.3, "nitrogen": 0.1}, "what": "one periodic stack of amorphous Mg₀.₇B₀.₃O₀.₉₉N₀.₁₁ and GaN(0001), with two interfaces", "formula": "Ga120Mg47B20H18N128O74", "method": "Quenched from the melt with the learned potential PET-MAD, and partly relaxed in r²SCAN with the channel's inner planes held. The barriers use this stack's line-up, HSE06 edges for the channel, and dielectric-dependent PBE0 edges for the vibrating glass. The channel is two mirrored halves, whose backs are capped with hydrogen and face each other across a gap.", "check_against_measurements": {"summary": "Barriers for holes were compared with 18 photoemission values from three groups, mostly of simple oxides on GaN. A change of insulator within one group's values was 0.63 eV off, against 1.03 eV for predicting no change, but among the metal oxides alone it was hardly better than predicting no change. Barriers for electrons failed the same check (1.6 eV off, no better than no change), and oxynitrides, the interface's own dipole and the other properties are unchecked.", "properties": {"barrier for holes": {"bar": "missed, with an error in a change of 0.63 eV, where 0.5 was allowed and predicting no change gives 1.03", "least_change_taken_as_resolved": "0.65 eV"}}, "failed": {"barrier for electrons": "an error in a change of 1.63 eV, against a bar of 0.50 and 1.60 for predicting no change"}}, "known_limit": "Against 12 measured cases on GaN and SiC, ten of this method's conduction edges were within about 0.8 eV, as often high as low. MgO's was about 3 eV too low, and that of an oxide of Al and Ti 1.5 eV too high. So a change in the barrier for electrons between insulators was no better than predicting none.", "caveats": ["By our own rule, a cell is partly crystallised if its cations' strongest Bragg peak is over half a perfect crystal's. Glassy ones have 0.15 to 0.4 of it, and some lie between.", "The hybrid's gaps of these glasses can miss those of real films by about 2 eV either way. Silica's is 9.9 eV against a measured 8.9 (Afanas'ev and Stesmans, 2000), and MgO's barriers on GaN are 2.3 eV for holes and 0.1 for electrons, against a measured 1.2 and 2.8 (Supardan and colleagues, 2019)."], "why_null": "On GaN, this method put the conduction edge about 3 eV too low for MgO, and 1.5 eV too high for an oxide of Al and Ti, so it gives no barrier for electrons for insulators like those.", "against_photoemission": "This very pair wasn't compared. In the check's MgO on GaN, the insulator's conduction edge over the channel's valence edge is 2.91 eV below one group's measured value, and the barrier for holes is 1.12 eV above one group's measured value. Nitrogen moves the valence edge, and this design may miss by another amount.", "quench_ps": 13.8, "partly_crystallised": false, "strongest_bragg_peak_of_the_cations": 0.222, "barriers_ev": {"electrons": null, "holes": 1.623}, "r2scan_gap_at_one_k_point_ev": 2.286, "largest_force_left_ev_angstrom": 0.1, "structure_from_learned_potential": {"lattice_angstrom": [[9.567, 5.524, 0.0], [-9.567, 5.524, 0.0], [0.0, 0.0, 46.951]], "sites_fractional": [["Ga", 0.9942, 0.5, 0.596], ["Ga", 0.1638, 0.8328, 0.5994], ["Ga", 0.0011, 0.0026, 0.5967], ["Ga", 0.1716, 0.3385, 0.5954], ["Ga", 0.3317, 0.6699, 0.5961], ["Ga", 0.3391, 0.1695, 0.5997], ["Ga", 0.4988, 0.4972, 0.5958], ["Ga", 0.6605, 0.8354, 0.599], ["Ga", 0.5061, 0.9981, 0.6], ["Ga", 0.6747, 0.3395, 0.6001], ["Ga", 0.8347, 0.6695, 0.5959], ["Ga", 0.8363, 0.1695, 0.5975], ["N", 0.1616, 0.6678, 0.5841], ["N", 0.335, 0.9995, 0.5866], ["N", 0.172, 0.1691, 0.5843], ["N", 0.3361, 0.5041, 0.5826], ["N", 0.4977, 0.834, 0.5828], ["N", 0.504, 0.3314, 0.5846], ["N", 0.6652, 0.6693, 0.5841], ["N", 0.8326, 0.0005, 0.5841], ["N", 0.6685, 0.1694, 0.5849], ["N", 0.8321, 0.5022, 0.5826], ["N", 0.0034, 0.8373, 0.5837], ["N", 0.0021, 0.3366, 0.5837], ["Ga", 0.166, 0.6673, 0.5423], ["Ga", 0.3339, 0.9998, 0.5437], ["Ga", 0.168, 0.1666, 0.5424], ["Ga", 0.3341, 0.501, 0.5415], ["Ga", 0.5003, 0.834, 0.542], ["Ga", 0.5008, 0.3324, 0.5427], ["Ga", 0.6664, 0.6677, 0.5425], ["Ga", 0.8326, 0.9996, 0.5425], ["Ga", 0.6663, 0.167, 0.5431], ["Ga", 0.8323, 0.4996, 0.5417], ["Ga", 0.0011, 0.8338, 0.5422], ["Ga", 0.9998, 0.3335, 0.542], ["N", 0.0, 0.5, 0.5286], ["N", 0.1667, 0.8333, 0.5286], ["N", 0.0, 0.0, 0.5286], ["N", 0.1667, 0.3333, 0.5286], ["N", 0.3333, 0.6667, 0.5286], ["N", 0.3333, 0.1667, 0.5286], ["N", 0.5, 0.5, 0.5286], ["N", 0.6667, 0.8333, 0.5286], ["N", 0.5, 0.0, 0.5286], ["N", 0.6667, 0.3333, 0.5286], ["N", 0.8333, 0.6667, 0.5286], ["N", 0.8333, 0.1667, 0.5286], ["Ga", 0.0, 0.5, 0.487], ["Ga", 0.1667, 0.8333, 0.487], ["Ga", 0.0, 0.0, 0.487], ["Ga", 0.1667, 0.3333, 0.487], ["Ga", 0.3333, 0.6667, 0.487], ["Ga", 0.3333, 0.1667, 0.487], ["Ga", 0.5, 0.5, 0.487], ["Ga", 0.6667, 0.8333, 0.487], ["Ga", 0.5, 0.0, 0.487], ["Ga", 0.6667, 0.3333, 0.487], ["Ga", 0.8333, 0.6667, 0.487], ["Ga", 0.8333, 0.1667, 0.487], ["N", 0.1667, 0.6667, 0.4733], ["N", 0.3333, 1.0, 0.4733], ["N", 0.1667, 0.1667, 0.4733], ["N", 0.3333, 0.5, 0.4733], ["N", 0.5, 0.8333, 0.4733], ["N", 0.5, 0.3333, 0.4733], ["N", 0.6667, 0.6667, 0.4733], ["N", 0.8333, 1.0, 0.4733], ["N", 0.6667, 0.1667, 0.4733], ["N", 0.8333, 0.5, 0.4733], ["N", 0.0, 0.8333, 0.4733], ["N", 1.0, 0.3333, 0.4733], ["Ga", 0.1667, 0.6667, 0.4316], ["Ga", 0.3333, 1.0, 0.4316], ["Ga", 0.1667, 0.1667, 0.4316], ["Ga", 0.3333, 0.5, 0.4316], ["Ga", 0.5, 0.8333, 0.4316], ["Ga", 0.5, 0.3333, 0.4316], ["Ga", 0.6667, 0.6667, 0.4316], ["Ga", 0.8333, 1.0, 0.4316], ["Ga", 0.6667, 0.1667, 0.4316], ["Ga", 0.8333, 0.5, 0.4316], ["Ga", 0.0, 0.8333, 0.4316], ["Ga", 1.0, 0.3333, 0.4316], ["N", 0.0, 0.5, 0.418], ["N", 0.1667, 0.8333, 0.418], ["N", 0.0, 0.0, 0.418], ["N", 0.1667, 0.3333, 0.418], ["N", 0.3333, 0.6667, 0.418], ["N", 0.3333, 0.1667, 0.418], ["N", 0.5, 0.5, 0.418], ["N", 0.6667, 0.8333, 0.418], ["N", 0.5, 0.0, 0.418], ["N", 0.6667, 0.3333, 0.418], ["N", 0.8333, 0.6667, 0.418], ["N", 0.8333, 0.1667, 0.418], ["Ga", 0.0, 0.5, 0.3763], ["Ga", 0.1667, 0.8333, 0.3763], ["Ga", 0.0, 0.0, 0.3763], ["Ga", 0.1667, 0.3333, 0.3763], ["Ga", 0.3333, 0.6667, 0.3763], ["Ga", 0.3333, 0.1667, 0.3763], ["Ga", 0.5, 0.5, 0.3763], ["Ga", 0.6667, 0.8333, 0.3763], ["Ga", 0.5, 0.0, 0.3763], ["Ga", 0.6667, 0.3333, 0.3763], ["Ga", 0.8333, 0.6667, 0.3763], ["Ga", 0.8333, 0.1667, 0.3763], ["N", 0.1667, 0.6667, 0.3627], ["N", 0.3333, 1.0, 0.3627], ["N", 0.1667, 0.1667, 0.3627], ["N", 0.3333, 0.5, 0.3627], ["N", 0.5, 0.8333, 0.3627], ["N", 0.5, 0.3333, 0.3627], ["N", 0.6667, 0.6667, 0.3627], ["N", 0.8333, 1.0, 0.3627], ["N", 0.6667, 0.1667, 0.3627], ["N", 0.8333, 0.5, 0.3627], ["N", 0.0, 0.8333, 0.3627], ["N", 1.0, 0.3333, 0.3627], ["H", 0.3333, 1.0, 0.341], ["H", 0.1667, 0.1667, 0.341], ["H", 0.3333, 0.5, 0.341], ["H", 0.5, 0.8333, 0.341], ["H", 0.6667, 0.6667, 0.341], ["H", 0.6667, 0.1667, 0.341], ["H", 0.8333, 0.5, 0.341], ["H", 0.0, 0.8333, 0.341], ["H", 1.0, 0.3333, 0.341], ["Ga", 0.0044, 0.504, 0.9996], ["Ga", 0.1495, 0.819, 0.9997], ["Ga", 0.0105, 0.0065, 0.0001], ["Ga", 0.1697, 0.3365, 0.002], ["Ga", 0.334, 0.667, 0.9985], ["Ga", 0.3372, 0.1622, 0.0008], ["Ga", 0.5068, 0.5052, 0.9994], ["Ga", 0.675, 0.8395, 0.0011], ["Ga", 0.4944, 0.9964, 0.0009], ["Ga", 0.6672, 0.335, 0.9981], ["Ga", 0.863, 0.6742, 0.9977], ["Ga", 0.8336, 0.1655, 0.0018], ["N", 0.1706, 0.6638, 0.0143], ["N", 0.3246, 0.9902, 0.0133], ["N", 0.1769, 0.1741, 0.0139], ["N", 0.3377, 0.5041, 0.0135], ["N", 0.5015, 0.8325, 0.0132], ["N", 0.5019, 0.3329, 0.0131], ["N", 0.681, 0.6718, 0.0111], ["N", 0.8416, 0.0045, 0.0141], ["N", 0.6634, 0.1651, 0.0129], ["N", 0.8346, 0.4963, 0.013], ["N", 0.002, 0.8427, 0.0166], ["N", 0.0, 0.3333, 0.014], ["Ga", 0.1674, 0.6663, 0.0553], ["Ga", 0.3311, 0.998, 0.0552], ["Ga", 0.1678, 0.1671, 0.0555], ["Ga", 0.3344, 0.5013, 0.0551], ["Ga", 0.4995, 0.8325, 0.0551], ["Ga", 0.5006, 0.3335, 0.0549], ["Ga", 0.6699, 0.6675, 0.054], ["Ga", 0.8351, 0.0004, 0.0556], ["Ga", 0.6661, 0.1671, 0.055], ["Ga", 0.8334, 0.4998, 0.0547], ["Ga", 0.9998, 0.8341, 0.0563], ["Ga", 0.0, 0.3339, 0.0555], ["N", 0.0, 0.5, 0.0689], ["N", 0.1667, 0.8333, 0.0689], ["N", 0.0, 0.0, 0.0689], ["N", 0.1667, 0.3333, 0.0689], ["N", 0.3333, 0.6667, 0.0689], ["N", 0.3333, 0.1667, 0.0689], ["N", 0.5, 0.5, 0.0689], ["N", 0.6667, 0.8333, 0.0689], ["N", 0.5, 0.0, 0.0689], ["N", 0.6667, 0.3333, 0.0689], ["N", 0.8333, 0.6667, 0.0689], ["N", 0.8333, 0.1667, 0.0689], ["Ga", 0.0, 0.5, 0.1106], ["Ga", 0.1667, 0.8333, 0.1106], ["Ga", 0.0, 0.0, 0.1106], ["Ga", 0.1667, 0.3333, 0.1106], ["Ga", 0.3333, 0.6667, 0.1106], ["Ga", 0.3333, 0.1667, 0.1106], ["Ga", 0.5, 0.5, 0.1106], ["Ga", 0.6667, 0.8333, 0.1106], ["Ga", 0.5, 0.0, 0.1106], ["Ga", 0.6667, 0.3333, 0.1106], ["Ga", 0.8333, 0.6667, 0.1106], ["Ga", 0.8333, 0.1667, 0.1106], ["N", 0.1667, 0.6667, 0.1243], ["N", 0.3333, 1.0, 0.1243], ["N", 0.1667, 0.1667, 0.1243], ["N", 0.3333, 0.5, 0.1243], ["N", 0.5, 0.8333, 0.1243], ["N", 0.5, 0.3333, 0.1243], ["N", 0.6667, 0.6667, 0.1243], ["N", 0.8333, 1.0, 0.1243], ["N", 0.6667, 0.1667, 0.1243], ["N", 0.8333, 0.5, 0.1243], ["N", 0.0, 0.8333, 0.1243], ["N", 1.0, 0.3333, 0.1243], ["Ga", 0.1667, 0.6667, 0.1659], ["Ga", 0.3333, 1.0, 0.1659], ["Ga", 0.1667, 0.1667, 0.1659], ["Ga", 0.3333, 0.5, 0.1659], ["Ga", 0.5, 0.8333, 0.1659], ["Ga", 0.5, 0.3333, 0.1659], ["Ga", 0.6667, 0.6667, 0.1659], ["Ga", 0.8333, 1.0, 0.1659], ["Ga", 0.6667, 0.1667, 0.1659], ["Ga", 0.8333, 0.5, 0.1659], ["Ga", 0.0, 0.8333, 0.1659], ["Ga", 1.0, 0.3333, 0.1659], ["N", 0.0, 0.5, 0.1796], ["N", 0.1667, 0.8333, 0.1796], ["N", 0.0, 0.0, 0.1796], ["N", 0.1667, 0.3333, 0.1796], ["N", 0.3333, 0.6667, 0.1796], ["N", 0.3333, 0.1667, 0.1796], ["N", 0.5, 0.5, 0.1796], ["N", 0.6667, 0.8333, 0.1796], ["N", 0.5, 0.0, 0.1796], ["N", 0.6667, 0.3333, 0.1796], ["N", 0.8333, 0.6667, 0.1796], ["N", 0.8333, 0.1667, 0.1796], ["Ga", 0.0, 0.5, 0.2213], ["Ga", 0.1667, 0.8333, 0.2213], ["Ga", 0.0, 0.0, 0.2213], ["Ga", 0.1667, 0.3333, 0.2213], ["Ga", 0.3333, 0.6667, 0.2213], ["Ga", 0.3333, 0.1667, 0.2213], ["Ga", 0.5, 0.5, 0.2213], ["Ga", 0.6667, 0.8333, 0.2213], ["Ga", 0.5, 0.0, 0.2213], ["Ga", 0.6667, 0.3333, 0.2213], ["Ga", 0.8333, 0.6667, 0.2213], ["Ga", 0.8333, 0.1667, 0.2213], ["N", 0.1667, 0.6667, 0.2349], ["N", 0.3333, 1.0, 0.2349], ["N", 0.1667, 0.1667, 0.2349], ["N", 0.3333, 0.5, 0.2349], ["N", 0.5, 0.8333, 0.2349], ["N", 0.5, 0.3333, 0.2349], ["N", 0.6667, 0.6667, 0.2349], ["N", 0.8333, 1.0, 0.2349], ["N", 0.6667, 0.1667, 0.2349], ["N", 0.8333, 0.5, 0.2349], ["N", 0.0, 0.8333, 0.2349], ["N", 1.0, 0.3333, 0.2349], ["H", 0.3333, 1.0, 0.2566], ["H", 0.1667, 0.1667, 0.2566], ["H", 0.3333, 0.5, 0.2566], ["H", 0.5, 0.8333, 0.2566], ["H", 0.6667, 0.6667, 0.2566], ["H", 0.6667, 0.1667, 0.2566], ["H", 0.8333, 0.5, 0.2566], ["H", 0.0, 0.8333, 0.2566], ["H", 1.0, 0.3333, 0.2566], ["Mg", 0.3621, 0.6534, 0.8385], ["Mg", 0.6084, 0.08, 0.7766], ["O", 0.8506, 0.8701, 0.683], ["B", 0.1509, 0.712, 0.8112], ["Mg", 0.6348, 0.1393, 0.8954], ["N", 0.7044, 0.3628, 0.6405], ["B", 0.1105, 0.5815, 0.7511], ["B", 0.1753, 0.3814, 0.7636], ["N", 0.734, 0.0812, 0.6909], ["B", 0.5521, 0.3052, 0.7934], ["Mg", 0.3442, 0.5206, 0.6497], ["Mg", 0.0165, 0.3755, 0.8845], ["O", 0.761, 0.5664, 0.8539], ["O", 0.6099, 0.1777, 0.7382], ["B", 0.0744, 0.7289, 0.8921], ["Mg", 0.6803, 0.1712, 0.6557], ["O", 0.6971, 0.4122, 0.7925], ["O", 0.3701, 0.0864, 0.8578], ["Mg", 0.1471, 0.1054, 0.7488], ["O", 0.3674, 0.1504, 0.9593], ["O", 0.1544, 0.8266, 0.6411], ["O", 0.3196, 0.6683, 0.9586], ["N", 0.152, 0.008, 0.713], ["B", 0.4273, 0.0761, 0.9457], ["O", 0.6333, 0.7921, 0.7342], ["Mg", 0.6978, 0.8838, 0.8065], ["O", 0.4475, 0.0913, 0.9169], ["O", 0.0578, 0.0225, 0.9627], ["Mg", 0.1518, 0.6464, 0.6545], ["Mg", 0.8059, 0.4355, 0.8757], ["Mg", 0.3188, 0.029, 0.8183], ["Mg", 0.7427, 0.937, 0.8902], ["O", 0.9684, 0.4949, 0.637], ["O", 0.989, 0.5885, 0.8965], ["B", 0.0449, 0.0062, 0.8006], ["Mg", 0.0379, 0.1274, 0.8451], ["O", 0.4335, 0.325, 0.8516], ["Mg", 0.6631, 0.6578, 0.6472], ["Mg", 0.8286, 0.8628, 0.7507], ["O", 0.6682, 0.4114, 0.7325], ["O", 0.9657, 0.5286, 0.7462], ["Mg", 0.5333, 0.3576, 0.6609], ["Mg", 0.656, 0.5343, 0.7662], ["Mg", 0.5245, 0.9843, 0.7079], ["Mg", 0.0338, 0.8592, 0.9418], ["B", 0.6126, 0.88, 0.7503], ["O", 0.6778, 0.0095, 0.922], ["O", 0.9042, 0.8459, 0.9119], ["O", 0.1801, 0.7253, 0.7518], ["N", 0.1309, 0.3286, 0.855], ["O", 0.0483, 0.9366, 0.7772], ["O", 0.8637, 0.5242, 0.6791], ["Mg", 0.0611, 0.4063, 0.823], ["Mg", 0.1359, 0.3628, 0.7129], ["O", 0.0068, 0.0097, 0.6364], ["O", 0.8519, 0.1791, 0.6371], ["O", 0.7181, 0.9629, 0.7693], ["B", 0.578, 0.9549, 0.8469], ["Mg", 0.849, 0.5278, 0.8214], ["Mg", 0.1193, 0.6391, 0.9393], ["B", 0.5315, 0.6757, 0.8869], ["Mg", 0.8294, 0.0015, 0.6545], ["B", 0.8391, 0.4672, 0.6511], ["O", 0.9543, 0.0623, 0.7421], ["O", 0.3502, 0.3421, 0.9173], ["Mg", 0.0104, 0.7382, 0.7634], ["O", 0.907, 0.2923, 0.7217], ["B", 0.8203, 0.1829, 0.7073], ["O", 0.5543, 0.2469, 0.6935], ["O", 0.0132, 0.4444, 0.9594], ["O", 0.6683, 0.3406, 0.9585], ["Mg", 0.855, 0.7447, 0.8738], ["Mg", 0.6402, 0.7756, 0.6935], ["Mg", 0.342, 0.99, 0.6527], ["Mg", 0.5036, 0.3504, 0.942], ["O", 0.1678, 0.0932, 0.8159], ["O", 0.478, 0.7386, 0.7974], ["O", 0.812, 0.1504, 0.9614], ["O", 0.4319, 0.5659, 0.8711], ["N", 0.1771, 0.5014, 0.7525], ["N", 0.6394, 0.8328, 0.6393], ["Mg", 0.3687, 0.5224, 0.9355], ["O", 0.3435, 0.1691, 0.641], ["Mg", 0.1708, 0.1771, 0.6517], ["B", 0.4724, 0.2261, 0.8583], ["O", 0.2628, 0.8433, 0.805], ["Mg", 0.0252, 0.3292, 0.6555], ["Mg", 0.9129, 0.1466, 0.7745], ["O", 0.182, 0.6131, 0.8215], ["B", 0.9973, 0.968, 0.8983], ["O", 0.6092, 0.5842, 0.6856], ["O", 0.1453, 0.449, 0.9198], ["O", 0.4909, 0.4869, 0.6354], ["Mg", 0.9709, 0.4842, 0.7059], ["Mg", 0.4889, 0.831, 0.9404], ["B", 0.1038, 0.4037, 0.9468], ["O", 0.9246, 0.0103, 0.8094], ["O", 0.6532, 0.6771, 0.7954], ["N", 0.0175, 0.7082, 0.9693], ["O", 0.1342, 0.0463, 0.9067], ["O", 0.4591, 0.3435, 0.7854], ["O", 0.0662, 0.8079, 0.8707], ["O", 0.2155, 0.3074, 0.7457], ["O", 0.67, 0.8953, 0.9635], ["O", 0.8357, 0.6769, 0.6345], ["O", 0.1864, 0.3468, 0.6347], ["Mg", 0.7231, 0.214, 0.828], ["Mg", 0.9759, 0.8349, 0.6547], ["O", 0.6149, 0.0013, 0.8187], ["O", 0.5009, 0.7029, 0.9132], ["Mg", 0.9868, 0.0351, 0.7031], ["O", 0.3059, 0.6549, 0.6345], ["O", 0.8894, 0.3917, 0.8416], ["Mg", 0.199, 0.1825, 0.9394], ["O", 0.1584, 0.3334, 0.9612], ["B", 0.6031, 0.2762, 0.7206], ["O", 0.0726, 0.213, 0.6832], ["Mg", 0.8199, 0.3216, 0.9427], ["Mg", 0.7923, 0.3562, 0.7588], ["O", 0.684, 0.0457, 0.8654], ["O", 0.0156, 0.6741, 0.8036], ["O", 0.6082, 0.2618, 0.8648], ["O", 0.8255, 0.687, 0.7456], ["O", 0.4963, 0.5005, 0.9614], ["O", 0.1234, 0.4928, 0.6833], ["Mg", 0.3436, 0.7649, 0.7741], ["O", 0.5008, 0.9035, 0.7492], ["B", 0.5438, 0.8759, 0.6521], ["O", 0.3359, 0.949, 0.6949], ["O", 0.1247, 0.3209, 0.7906], ["O", 0.5178, 0.1716, 0.8019], ["O", 0.1746, 0.8042, 0.9138], ["O", 0.8069, 0.2331, 0.7872], ["O", 0.4622, 0.9897, 0.9606], ["B", 0.2465, 0.9786, 0.7055], ["B", 0.5163, 0.6401, 0.801], ["Mg", 0.2989, 0.322, 0.8126], ["Mg", 0.7548, 0.5812, 0.7076], ["Mg", 0.2636, 0.983, 0.891], ["O", 0.6647, 0.7458, 0.8744], ["O", 0.9376, 0.0001, 0.8758], ["O", 0.4673, 0.837, 0.8555], ["O", 0.8245, 0.3044, 0.9024], ["B", 0.7273, 0.0215, 0.9494], ["N", 0.515, 0.9844, 0.6403], ["Mg", 0.5704, 0.5315, 0.8474], ["O", 0.502, 0.8286, 0.6799], ["O", 0.4295, 0.527, 0.8171], ["Mg", 0.3009, 0.3628, 0.8786]]}, "structure_after_r2scan": {"lattice_angstrom": [[9.567, 5.524, 0.0], [-9.567, 5.524, 0.0], [0.0, 0.0, 46.951]], "sites_fractional": [["Ga", 0.9935, 0.5008, 0.5964], ["Ga", 0.1628, 0.8332, 0.5997], ["Ga", 0.9991, 0.0025, 0.5976], ["Ga", 0.1699, 0.3384, 0.5955], ["Ga", 0.3298, 0.6695, 0.596], ["Ga", 0.3375, 0.1695, 0.5995], ["Ga", 0.497, 0.4962, 0.5951], ["Ga", 0.659, 0.8346, 0.5991], ["Ga", 0.505, 0.9983, 0.5997], ["Ga", 0.6739, 0.3398, 0.5998], ["Ga", 0.8349, 0.6705, 0.5958], ["Ga", 0.8348, 0.1699, 0.598], ["N", 0.1604, 0.6683, 0.584], ["N", 0.3338, 0.9996, 0.5864], ["N", 0.1698, 0.1686, 0.5846], ["N", 0.3343, 0.5038, 0.5824], ["N", 0.4967, 0.8335, 0.5828], ["N", 0.5027, 0.3309, 0.5843], ["N", 0.6647, 0.6691, 0.5841], ["N", 0.8315, 0.0008, 0.5845], ["N", 0.6679, 0.1697, 0.5848], ["N", 0.8321, 0.5033, 0.5826], ["N", 0.0031, 0.8388, 0.5839], ["N", 0.0007, 0.337, 0.5839], ["Ga", 0.1656, 0.6673, 0.5424], ["Ga", 0.3337, 0.9997, 0.5437], ["Ga", 0.1676, 0.1664, 0.5426], ["Ga", 0.3337, 0.501, 0.5415], ["Ga", 0.5002, 0.834, 0.5421], ["Ga", 0.5007, 0.3321, 0.5426], ["Ga", 0.6665, 0.6679, 0.5425], ["Ga", 0.8326, 0.9998, 0.5428], ["Ga", 0.6664, 0.167, 0.5432], ["Ga", 0.8324, 0.4997, 0.5418], ["Ga", 0.0012, 0.8343, 0.5424], ["Ga", 0.9995, 0.3336, 0.5422], ["N", 0.0, 0.5, 0.5286], ["N", 0.1667, 0.8333, 0.5286], ["N", 0.0, 0.0, 0.5286], ["N", 0.1667, 0.3333, 0.5286], ["N", 0.3333, 0.6667, 0.5286], ["N", 0.3333, 0.1667, 0.5286], ["N", 0.5, 0.5, 0.5286], ["N", 0.6667, 0.8333, 0.5286], ["N", 0.5, 0.0, 0.5286], ["N", 0.6667, 0.3333, 0.5286], ["N", 0.8333, 0.6667, 0.5286], ["N", 0.8333, 0.1667, 0.5286], ["Ga", 0.0, 0.5, 0.487], ["Ga", 0.1667, 0.8333, 0.487], ["Ga", 0.0, 0.0, 0.487], ["Ga", 0.1667, 0.3333, 0.487], ["Ga", 0.3333, 0.6667, 0.487], ["Ga", 0.3333, 0.1667, 0.487], ["Ga", 0.5, 0.5, 0.487], ["Ga", 0.6667, 0.8333, 0.487], ["Ga", 0.5, 0.0, 0.487], ["Ga", 0.6667, 0.3333, 0.487], ["Ga", 0.8333, 0.6667, 0.487], ["Ga", 0.8333, 0.1667, 0.487], ["N", 0.1667, 0.6667, 0.4733], ["N", 0.3333, 1.0, 0.4733], ["N", 0.1667, 0.1667, 0.4733], ["N", 0.3333, 0.5, 0.4733], ["N", 0.5, 0.8333, 0.4733], ["N", 0.5, 0.3333, 0.4733], ["N", 0.6667, 0.6667, 0.4733], ["N", 0.8333, 1.0, 0.4733], ["N", 0.6667, 0.1667, 0.4733], ["N", 0.8333, 0.5, 0.4733], ["N", 0.0, 0.8333, 0.4733], ["N", 1.0, 0.3333, 0.4733], ["Ga", 0.1667, 0.6667, 0.4316], ["Ga", 0.3333, 1.0, 0.4316], ["Ga", 0.1667, 0.1667, 0.4316], ["Ga", 0.3333, 0.5, 0.4316], ["Ga", 0.5, 0.8333, 0.4316], ["Ga", 0.5, 0.3333, 0.4316], ["Ga", 0.6667, 0.6667, 0.4316], ["Ga", 0.8333, 1.0, 0.4316], ["Ga", 0.6667, 0.1667, 0.4316], ["Ga", 0.8333, 0.5, 0.4316], ["Ga", 0.0, 0.8333, 0.4316], ["Ga", 1.0, 0.3333, 0.4316], ["N", 0.0, 0.5, 0.418], ["N", 0.1667, 0.8333, 0.418], ["N", 0.0, 0.0, 0.418], ["N", 0.1667, 0.3333, 0.418], ["N", 0.3333, 0.6667, 0.418], ["N", 0.3333, 0.1667, 0.418], ["N", 0.5, 0.5, 0.418], ["N", 0.6667, 0.8333, 0.418], ["N", 0.5, 0.0, 0.418], ["N", 0.6667, 0.3333, 0.418], ["N", 0.8333, 0.6667, 0.418], ["N", 0.8333, 0.1667, 0.418], ["Ga", 0.0, 0.5, 0.3763], ["Ga", 0.1667, 0.8333, 0.3763], ["Ga", 0.0, 0.0, 0.3763], ["Ga", 0.1667, 0.3333, 0.3763], ["Ga", 0.3333, 0.6667, 0.3763], ["Ga", 0.3333, 0.1667, 0.3763], ["Ga", 0.5, 0.5, 0.3763], ["Ga", 0.6667, 0.8333, 0.3763], ["Ga", 0.5, 0.0, 0.3763], ["Ga", 0.6667, 0.3333, 0.3763], ["Ga", 0.8333, 0.6667, 0.3763], ["Ga", 0.8333, 0.1667, 0.3763], ["N", 0.1667, 0.6667, 0.3627], ["N", 0.3333, 1.0, 0.3627], ["N", 0.1667, 0.1667, 0.3627], ["N", 0.3333, 0.5, 0.3627], ["N", 0.5, 0.8333, 0.3627], ["N", 0.5, 0.3333, 0.3627], ["N", 0.6667, 0.6667, 0.3627], ["N", 0.8333, 1.0, 0.3627], ["N", 0.6667, 0.1667, 0.3627], ["N", 0.8333, 0.5, 0.3627], ["N", 0.0, 0.8333, 0.3627], ["N", 1.0, 0.3333, 0.3627], ["H", 0.3333, 1.0, 0.341], ["H", 0.1667, 0.1667, 0.341], ["H", 0.3333, 0.5, 0.341], ["H", 0.5, 0.8333, 0.341], ["H", 0.6667, 0.6667, 0.341], ["H", 0.6667, 0.1667, 0.341], ["H", 0.8333, 0.5, 0.341], ["H", 0.0, 0.8333, 0.341], ["H", 1.0, 0.3333, 0.341], ["Ga", 0.001, 0.5002, 0.9997], ["Ga", 0.1471, 0.8163, 0.9995], ["Ga", 0.0079, 0.0026, 0.9998], ["Ga", 0.1671, 0.3333, 0.0021], ["Ga", 0.3318, 0.6648, 0.9988], ["Ga", 0.3349, 0.1592, 0.0007], ["Ga", 0.5038, 0.5027, 0.9991], ["Ga", 0.6723, 0.837, 0.0009], ["Ga", 0.4922, 0.9941, 0.0008], ["Ga", 0.6643, 0.3325, 0.9982], ["Ga", 0.8608, 0.6715, 0.9976], ["Ga", 0.8312, 0.1625, 0.0014], ["N", 0.1676, 0.661, 0.0143], ["N", 0.323, 0.9881, 0.0134], ["N", 0.1742, 0.1706, 0.0137], ["N", 0.3352, 0.5015, 0.0135], ["N", 0.4997, 0.8306, 0.0133], ["N", 0.4993, 0.3308, 0.0131], ["N", 0.6786, 0.6695, 0.0109], ["N", 0.8395, 0.0019, 0.0139], ["N", 0.6618, 0.163, 0.0128], ["N", 0.8323, 0.494, 0.013], ["N", 0.0002, 0.8397, 0.0166], ["N", 0.9975, 0.3302, 0.014], ["Ga", 0.1671, 0.6661, 0.0554], ["Ga", 0.3308, 0.9976, 0.0552], ["Ga", 0.1676, 0.1667, 0.0554], ["Ga", 0.334, 0.501, 0.055], ["Ga", 0.4992, 0.8324, 0.0551], ["Ga", 0.5002, 0.3333, 0.0548], ["Ga", 0.6698, 0.6672, 0.0539], ["Ga", 0.8349, 0.0001, 0.0554], ["Ga", 0.6658, 0.1668, 0.0549], ["Ga", 0.8331, 0.4995, 0.0548], ["Ga", 0.9996, 0.834, 0.0563], ["Ga", 0.9996, 0.3334, 0.0555], ["N", 0.0, 0.5, 0.0689], ["N", 0.1667, 0.8333, 0.0689], ["N", 0.0, 0.0, 0.0689], ["N", 0.1667, 0.3333, 0.0689], ["N", 0.3333, 0.6667, 0.0689], ["N", 0.3333, 0.1667, 0.0689], ["N", 0.5, 0.5, 0.0689], ["N", 0.6667, 0.8333, 0.0689], ["N", 0.5, 0.0, 0.0689], ["N", 0.6667, 0.3333, 0.0689], ["N", 0.8333, 0.6667, 0.0689], ["N", 0.8333, 0.1667, 0.0689], ["Ga", 0.0, 0.5, 0.1106], ["Ga", 0.1667, 0.8333, 0.1106], ["Ga", 0.0, 0.0, 0.1106], ["Ga", 0.1667, 0.3333, 0.1106], ["Ga", 0.3333, 0.6667, 0.1106], ["Ga", 0.3333, 0.1667, 0.1106], ["Ga", 0.5, 0.5, 0.1106], ["Ga", 0.6667, 0.8333, 0.1106], ["Ga", 0.5, 0.0, 0.1106], ["Ga", 0.6667, 0.3333, 0.1106], ["Ga", 0.8333, 0.6667, 0.1106], ["Ga", 0.8333, 0.1667, 0.1106], ["N", 0.1667, 0.6667, 0.1243], ["N", 0.3333, 1.0, 0.1243], ["N", 0.1667, 0.1667, 0.1243], ["N", 0.3333, 0.5, 0.1243], ["N", 0.5, 0.8333, 0.1243], ["N", 0.5, 0.3333, 0.1243], ["N", 0.6667, 0.6667, 0.1243], ["N", 0.8333, 1.0, 0.1243], ["N", 0.6667, 0.1667, 0.1243], ["N", 0.8333, 0.5, 0.1243], ["N", 0.0, 0.8333, 0.1243], ["N", 1.0, 0.3333, 0.1243], ["Ga", 0.1667, 0.6667, 0.1659], ["Ga", 0.3333, 1.0, 0.1659], ["Ga", 0.1667, 0.1667, 0.1659], ["Ga", 0.3333, 0.5, 0.1659], ["Ga", 0.5, 0.8333, 0.1659], ["Ga", 0.5, 0.3333, 0.1659], ["Ga", 0.6667, 0.6667, 0.1659], ["Ga", 0.8333, 1.0, 0.1659], ["Ga", 0.6667, 0.1667, 0.1659], ["Ga", 0.8333, 0.5, 0.1659], ["Ga", 0.0, 0.8333, 0.1659], ["Ga", 1.0, 0.3333, 0.1659], ["N", 0.0, 0.5, 0.1796], ["N", 0.1667, 0.8333, 0.1796], ["N", 0.0, 0.0, 0.1796], ["N", 0.1667, 0.3333, 0.1796], ["N", 0.3333, 0.6667, 0.1796], ["N", 0.3333, 0.1667, 0.1796], ["N", 0.5, 0.5, 0.1796], ["N", 0.6667, 0.8333, 0.1796], ["N", 0.5, 0.0, 0.1796], ["N", 0.6667, 0.3333, 0.1796], ["N", 0.8333, 0.6667, 0.1796], ["N", 0.8333, 0.1667, 0.1796], ["Ga", 0.0, 0.5, 0.2213], ["Ga", 0.1667, 0.8333, 0.2213], ["Ga", 0.0, 0.0, 0.2213], ["Ga", 0.1667, 0.3333, 0.2213], ["Ga", 0.3333, 0.6667, 0.2213], ["Ga", 0.3333, 0.1667, 0.2213], ["Ga", 0.5, 0.5, 0.2213], ["Ga", 0.6667, 0.8333, 0.2213], ["Ga", 0.5, 0.0, 0.2213], ["Ga", 0.6667, 0.3333, 0.2213], ["Ga", 0.8333, 0.6667, 0.2213], ["Ga", 0.8333, 0.1667, 0.2213], ["N", 0.1667, 0.6667, 0.2349], ["N", 0.3333, 1.0, 0.2349], ["N", 0.1667, 0.1667, 0.2349], ["N", 0.3333, 0.5, 0.2349], ["N", 0.5, 0.8333, 0.2349], ["N", 0.5, 0.3333, 0.2349], ["N", 0.6667, 0.6667, 0.2349], ["N", 0.8333, 1.0, 0.2349], ["N", 0.6667, 0.1667, 0.2349], ["N", 0.8333, 0.5, 0.2349], ["N", 0.0, 0.8333, 0.2349], ["N", 1.0, 0.3333, 0.2349], ["H", 0.3333, 1.0, 0.2566], ["H", 0.1667, 0.1667, 0.2566], ["H", 0.3333, 0.5, 0.2566], ["H", 0.5, 0.8333, 0.2566], ["H", 0.6667, 0.6667, 0.2566], ["H", 0.6667, 0.1667, 0.2566], ["H", 0.8333, 0.5, 0.2566], ["H", 0.0, 0.8333, 0.2566], ["H", 1.0, 0.3333, 0.2566], ["Mg", 0.3119, 0.5935, 0.8441], ["Mg", 0.59, 0.0548, 0.7755], ["O", 0.8435, 0.8663, 0.6858], ["B", 0.1337, 0.6968, 0.8116], ["Mg", 0.6158, 0.1263, 0.8948], ["N", 0.703, 0.3648, 0.6402], ["B", 0.0858, 0.5689, 0.752], ["B", 0.1552, 0.3704, 0.7646], ["N", 0.7271, 0.0721, 0.6903], ["B", 0.5377, 0.2872, 0.7933], ["Mg", 0.3429, 0.5197, 0.6494], ["Mg", 0.0127, 0.387, 0.8854], ["O", 0.7468, 0.5512, 0.8539], ["O", 0.5939, 0.162, 0.7367], ["B", 0.0634, 0.7088, 0.8894], ["Mg", 0.6739, 0.1713, 0.6565], ["O", 0.6818, 0.3938, 0.792], ["O", 0.3535, 0.0693, 0.857], ["Mg", 0.143, 0.1027, 0.7489], ["O", 0.3617, 0.1441, 0.9594], ["O", 0.1526, 0.8279, 0.6412], ["O", 0.3145, 0.6641, 0.9589], ["N", 0.153, 0.0144, 0.7115], ["B", 0.4168, 0.0657, 0.9457], ["O", 0.6041, 0.7648, 0.7318], ["Mg", 0.6874, 0.8538, 0.8049], ["O", 0.4293, 0.0729, 0.9168], ["O", 0.051, 0.0127, 0.9622], ["Mg", 0.1523, 0.6493, 0.6556], ["Mg", 0.7851, 0.4137, 0.8738], ["Mg", 0.2997, 0.0112, 0.8172], ["Mg", 0.7282, 0.9329, 0.8886], ["O", 0.9677, 0.4981, 0.6373], ["O", 0.9915, 0.5659, 0.8909], ["B", 0.0402, 0.0009, 0.8016], ["Mg", 0.0294, 0.1279, 0.8457], ["O", 0.4168, 0.3081, 0.8493], ["Mg", 0.6599, 0.6527, 0.6462], ["Mg", 0.8073, 0.8535, 0.7421], ["O", 0.6508, 0.3968, 0.7321], ["O", 0.9415, 0.5134, 0.7469], ["Mg", 0.5325, 0.36, 0.6611], ["Mg", 0.6408, 0.5189, 0.7671], ["Mg", 0.5162, 0.9722, 0.7084], ["Mg", 0.0259, 0.8493, 0.9407], ["B", 0.5861, 0.8465, 0.7508], ["O", 0.669, 0.003, 0.9218], ["O", 0.8964, 0.835, 0.9108], ["O", 0.1562, 0.7132, 0.751], ["N", 0.1271, 0.3354, 0.8557], ["O", 0.0617, 0.9418, 0.7782], ["O", 0.858, 0.5233, 0.6793], ["Mg", 0.0369, 0.3881, 0.8222], ["Mg", 0.1345, 0.3673, 0.7138], ["O", 0.0018, 0.0094, 0.6375], ["O", 0.8489, 0.1801, 0.6376], ["O", 0.7045, 0.932, 0.7675], ["B", 0.5504, 0.918, 0.8443], ["Mg", 0.8336, 0.5118, 0.8208], ["Mg", 0.1233, 0.6363, 0.9406], ["B", 0.5264, 0.6651, 0.8863], ["Mg", 0.8202, 1.0, 0.6557], ["B", 0.837, 0.4682, 0.6511], ["O", 0.9481, 0.0529, 0.7415], ["O", 0.3422, 0.3316, 0.9176], ["Mg", 0.9964, 0.7363, 0.7649], ["O", 0.8969, 0.2863, 0.7207], ["B", 0.8119, 0.1748, 0.7067], ["O", 0.5507, 0.2395, 0.6916], ["O", 0.0052, 0.4376, 0.9594], ["O", 0.6621, 0.3353, 0.9585], ["Mg", 0.8392, 0.7319, 0.8729], ["Mg", 0.6225, 0.7612, 0.6916], ["Mg", 0.3404, 0.9916, 0.6529], ["Mg", 0.4972, 0.3442, 0.9421], ["O", 0.1572, 0.0894, 0.8183], ["O", 0.4689, 0.7071, 0.7857], ["O", 0.8065, 0.1438, 0.9609], ["O", 0.4348, 0.5469, 0.8715], ["N", 0.1561, 0.4919, 0.7542], ["N", 0.6342, 0.828, 0.6396], ["Mg", 0.361, 0.5135, 0.9347], ["O", 0.3399, 0.1683, 0.6406], ["Mg", 0.1697, 0.1784, 0.6522], ["B", 0.4542, 0.2098, 0.8574], ["O", 0.2484, 0.8247, 0.8046], ["Mg", 0.0232, 0.3311, 0.656], ["Mg", 0.895, 0.1221, 0.7748], ["O", 0.157, 0.5937, 0.8224], ["B", 0.985, 0.9602, 0.8978], ["O", 0.5998, 0.5714, 0.6842], ["O", 0.1432, 0.4475, 0.9207], ["O", 0.4871, 0.4849, 0.6344], ["Mg", 0.9624, 0.4807, 0.7064], ["Mg", 0.483, 0.8236, 0.9397], ["B", 0.0981, 0.3983, 0.9473], ["O", 0.9143, 0.995, 0.8095], ["O", 0.6269, 0.6407, 0.8033], ["N", 0.0148, 0.7044, 0.9691], ["O", 0.1235, 0.0378, 0.9058], ["O", 0.4445, 0.3266, 0.7857], ["O", 0.0492, 0.7912, 0.8696], ["O", 0.2059, 0.3052, 0.7466], ["O", 0.6636, 0.8885, 0.963], ["O", 0.8363, 0.6816, 0.6344], ["O", 0.1832, 0.3467, 0.6347], ["Mg", 0.6977, 0.1859, 0.8264], ["Mg", 0.9736, 0.8351, 0.6561], ["O", 0.5998, 0.9691, 0.8168], ["O", 0.486, 0.6931, 0.9118], ["Mg", 0.9892, 0.0414, 0.7025], ["O", 0.3007, 0.6515, 0.6342], ["O", 0.8614, 0.3656, 0.8393], ["Mg", 0.19, 0.1726, 0.939], ["O", 0.1519, 0.3268, 0.9615], ["B", 0.5906, 0.2635, 0.7195], ["O", 0.0745, 0.2193, 0.6836], ["Mg", 0.8102, 0.3122, 0.9421], ["Mg", 0.7748, 0.3352, 0.7583], ["O", 0.6397, 0.0157, 0.8647], ["O", 0.999, 0.6643, 0.8041], ["O", 0.5883, 0.2475, 0.8653], ["O", 0.8079, 0.6791, 0.7467], ["O", 0.4902, 0.4957, 0.9611], ["O", 0.1182, 0.4946, 0.6841], ["Mg", 0.3195, 0.7382, 0.7722], ["O", 0.4847, 0.8863, 0.7488], ["B", 0.5363, 0.8719, 0.6517], ["O", 0.3301, 0.9428, 0.6948], ["O", 0.0986, 0.3002, 0.7906], ["O", 0.5039, 0.1528, 0.8015], ["O", 0.157, 0.7843, 0.9124], ["O", 0.7841, 0.2058, 0.7857], ["O", 0.4555, 0.9823, 0.9607], ["B", 0.2439, 0.9779, 0.7051], ["B", 0.4878, 0.6142, 0.8002], ["Mg", 0.2847, 0.3054, 0.8117], ["Mg", 0.7412, 0.5696, 0.7083], ["Mg", 0.2467, 0.9671, 0.8902], ["O", 0.6599, 0.7429, 0.8749], ["O", 0.926, 1.0, 0.8764], ["O", 0.4463, 0.791, 0.8505], ["O", 0.8087, 0.2924, 0.9018], ["B", 0.7202, 0.0149, 0.949], ["N", 0.5118, 0.9832, 0.64], ["Mg", 0.5592, 0.5182, 0.8429], ["O", 0.4895, 0.8208, 0.6791], ["O", 0.3889, 0.5089, 0.8164], ["Mg", 0.2954, 0.3483, 0.8783]]}, "definitions": "The barrier for holes is the channel's valence edge less the insulator's, and that for electrons is the insulator's conduction edge less the channel's. By our own rule, the glass's valence edge passes over one filled level for every 20 anions, which in oxides usually puts it 0.2 to 0.7 eV under the highest, and with nitrogen can put it further. Its conduction edge passes over up to as many empty levels that are spread over fewer than ten atoms.", "run_times": ["r²SCAN and HSE06 on the channel's crystal (4 atoms): 11 s on 16 vCPUs (Intel Xeon).", "melt, quench and vibrations of the glass with PET-MAD, 6 runs (134 atoms): 1,848 to 1,910 s each on 4 vCPUs (AMD EPYC).", "r²SCAN relaxation of the glass in the DFT code, 6 runs (134 atoms): 339 to 821 s each on 16 vCPUs (Intel Xeon).", "levels of the glass in the DFT code, once with HSE06 and twice with dielectric-dependent PBE0, 6 runs (134 atoms): 324 to 904 s each on 16 vCPUs (AMD EPYC, Intel Xeon).", "melt and quench of the insulator on the channel with PET-MAD, 10 runs (317 atoms): 910 to 1,846 s each on 16 vCPUs (AMD EPYC, Intel Xeon).", "r²SCAN relaxation of the stack in the DFT code, 10 runs (407 atoms): 368 to 1,564 s each on 16 vCPUs (Intel Xeon)."]}